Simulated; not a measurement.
{"formula": "MgTi3N", "space_group": "Pm-3m", "property": "optical response and colour of a metal", "method": {"name": "r²SCAN", "program": "dft", "known_error": "In our tests on 21 metals, its reflectance near 633 nm missed the measured one by 4 percentage points in the median, but by 19 to 28 in copper, TiN and AuAl₂, and in an earlier test by 38 in VN."}, "notes": ["The spectrum is that of independent particles, without local fields or spin–orbit coupling. The free electrons' damping isn't calculated, but taken as 0.1 eV. The transitions between bands are smeared by 0.1 eV, and their lifetimes, which would smooth peaks and dips, are left out.", "A reflectance is a flat surface's at normal incidence, and the colour is that of its mirror reflection in daylight. They and ε are means over polarisations. The film is free-standing and has that mean ε, and the sunlight is AM1.5G. The sphere is far smaller than the wavelength, and a value for a range is a mean over photon energy. The dip is the lowest clear local minimum from 390 to 750 nm, and its place is only rough.", "The lowest plasmon is taken as the first energy at which ε₁ rises through zero with an ε₂ under 2, or under 5 if that zero is sharp. The strongest peak of energy loss can lie far higher. Over 8 eV ε₁ often grazes zero, so the plasmon can be many eV wide, and another zero could have counted. Its energy hasn't been tested against measurement."], "structure": {"cell": {"a": 4.178}, "sites": [["Mg", "1a", 0, 0, 0], ["Ti", "3c", 0, 0.5, 0.5], ["N", "1b", 0.5, 0.5, 0.5]], "relaxed_in": "r²SCAN", "starting_structure": "a calculated one from the Open Quantum Materials Database"}, "values": {"unscreened_plasma_energy_of_free_electrons_eV": 3.25, "lowest_plasmon_eV": 14.56, "interband_onset_eV": null, "reflectance_percent": {"450 nm": 44, "550 nm": 57, "633 nm": 54, "650 nm": 52}, "permittivity_at_633_nm": {"ε1": 5.2, "ε2": 24}, "dip_in_reflectance": {"wavelength_nm": 450, "reflectance_percent": 44}, "interband_ε2": {"0.5 eV": 24, "0.75 eV": 27, "1 eV": 29, "1.25 eV": 31, "1.5 eV": 25, "2 eV": 25, "3 eV": 18, "5 eV": 5.7}, "colour_CIELAB": {"L*": 79, "a*": -2, "b*": 8, "C*": 9}, "sunlight_absorbed_by_an_opaque_piece_percent": 46, "daylight_through_a_10_nm_film_percent": 23, "absorption_of_a_small_sphere_in_water_um2_per_um3": {"400 to 700 nm": 15, "700 to 1350 nm": 5.0}, "mean_interband_ε2_from_800_to_2500_nm": 28}, "ground_state": {"method": "r²SCAN", "program": "dft", "energy_above_hull_meV_per_atom": 97, "magnetic_order": "none"}, "notes_on_the_results": {"notes": ["The mean ε₁ first rises through zero at 0.50 eV, but with an ε₂ of 32 that is too damped to count as a plasmon. The lowest zero that is sharp, or has little loss, is the plasmon at 14.56 eV.", "Up to 8 eV, the mean ε₂ of the transitions between bands has local peaks of 35 at 1.2 eV, 25 at 2.0 eV, 19 at 2.9 eV and 10 at 5.8 eV. It is already over 1 at 0.3 eV, the lowest energy that is looked at, so no onset is given. A clear window, in which it stays under 1 just above the plasmon, is looked for only where the plasmon lies under 5 eV.", "Between 0.5 and 5 eV, a small sphere of it in water absorbs with its most prominent peak at 4.72 eV, where its cross-section for each volume is 68 μm² per μm³ and ε is −0.26 + 5.5i. The sphere's plasmon needs ε₁ near −3.5 and a small ε₂."]}, "run_times": {"this_property": ["r²SCAN single point with independent-particle optics (5 atoms, 864 k-points, 39 empty bands): 63 s on 4 vCPUs (AMD EPYC)."]}}